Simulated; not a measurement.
{"formula": "C7H6FNS", "space_group": "P-1", "property": "relaxed structure and formation energy", "method": {"name": "r²SCAN+rVV10", "program": "dft", "known_error": "On molecular and organic crystals with hydrogen in our tests, none with a Hubbard U, it put 14 formation energies 0.1 eV per atom below their measured enthalpies, and made volumes 5% too small, on average. Its competing phases and elements may have used any of our builds. Put on one zero, their energies agreed within 0.13 meV per atom in nine of ten, but about one magnetic run in fifty ended in another state."}, "notes": ["The hull is built from a list of measured and predicted phases of these elements, in the same method. Most of those were relaxed by a learned potential and then loosely by DFT, which in a few left the potential's cell as it was.", "The formation energy leaves out zero-point energy, which matters with so much hydrogen, and in our tests those of compounds rich in N–H bonds lay 0.06 to 0.19 eV per atom below their measured enthalpies.", "The cohesive energy is relative to free atoms, and not to free molecules.", "An organic compound can lie far above the hull and still keep, since its bonds change only over high barriers.", "The groups are judged by their atoms' distances, and leave out bonds to metals.", "A label such as C1 counts that element's sites, in the structure's order.", "The formation energy is relative to graphite, H₂ molecules, N₂ molecules, orthorhombic S₈ and F₂ molecules.", "Our list of phases has no other structure of this formula, so none was compared.", "In a crystal of molecules, the gap in r²SCAN+rVV10 was typically 35 to 45% narrower than by G₀W₀ in our tests."], "structure": {"cell": {"a": 3.832, "b": 10.817, "c": 15.825, "alpha": 94.52, "beta": 96.68, "gamma": 89.35}, "sites": [["C", "2i", 0.0159, 0.1865, 0.2841], ["C", "2i", 0.0388, 0.9502, 0.8457], ["C", "2i", 0.0537, 0.7841, 0.6265], ["C", "2i", 0.093, 0.926, 0.7608], ["C", "2i", 0.1291, 0.1385, 0.1154], ["C", "2i", 0.1836, 0.2733, 0.2419], ["C", "2i", 0.2428, 0.2502, 0.1575], ["C", "2i", 0.2487, 0.452, 0.8493], ["C", "2i", 0.3127, 0.425, 0.7653], ["C", "2i", 0.3531, 0.3672, 0.9083], ["C", "2i", 0.4237, 0.7697, 0.1974], ["C", "2i", 0.4495, 0.7172, 0.3481], ["C", "2i", 0.4756, 0.3134, 0.7408], ["C", "2i", 0.4802, 0.7431, 0.113], ["H", "2i", 0.1257, 0.9671, 0.6074], ["H", "2i", 0.1278, 0.0355, 0.8817], ["H", "2i", 0.1143, 0.5361, 0.8691], ["H", "2i", 0.193, 0.8616, 0.522], ["H", "2i", 0.2324, 0.9944, 0.731], ["H", "2i", 0.2234, 0.4901, 0.7183], ["H", "2i", 0.2727, 0.3592, 0.2771], ["H", "2i", 0.2945, 0.855, 0.2168], ["H", "2i", 0.38, 0.3156, 0.125], ["H", "2i", 0.3594, 0.6401, 0.4568], ["H", "2i", 0.3968, 0.8057, 0.0644], ["H", "2i", 0.4336, 0.5339, 0.3733], ["N", "2i", 0.1266, 0.8777, 0.5827], ["N", "2i", 0.4198, 0.6238, 0.3958], ["S", "2i", 0.0499, 0.637, 0.5826], ["S", "2i", 0.403, 0.865, 0.387], ["F", "2i", 0.1886, 0.1147, 0.0333], ["F", "2i", 0.2859, 0.3925, 0.9895]], "relaxed_in": "r²SCAN+rVV10", "before_relaxation": {"source": "a measured one from the Crystallography Open Database", "space_group": "P-1", "cell": {"a": 4.019, "b": 10.95, "c": 16.068, "alpha": 94.8, "beta": 94.63, "gamma": 90.06}, "sites": [["C", "2i", 0.0159, 0.1902, 0.2825], ["C", "2i", 0.0355, 0.9447, 0.8446], ["C", "2i", 0.0504, 0.7799, 0.6283], ["C", "2i", 0.0917, 0.9201, 0.7613], ["C", "2i", 0.1309, 0.1409, 0.1166], ["C", "2i", 0.1836, 0.2744, 0.2404], ["C", "2i", 0.2437, 0.25, 0.1572], ["C", "2i", 0.2545, 0.4442, 0.8463], ["C", "2i", 0.3142, 0.4171, 0.7631], ["C", "2i", 0.3573, 0.3626, 0.9033], ["C", "2i", 0.4249, 0.7711, 0.2022], ["C", "2i", 0.4571, 0.7217, 0.3514], ["C", "2i", 0.4742, 0.3092, 0.7377], ["C", "2i", 0.4811, 0.744, 0.1188], ["H", "2i", 0.075, 0.95, 0.604], ["H", "2i", 0.1092, 0.0179, 0.8739], ["H", "2i", 0.1471, 0.5162, 0.8632], ["H", "2i", 0.165, 0.86, 0.534], ["H", "2i", 0.2025, 0.9777, 0.734], ["H", "2i", 0.2465, 0.4715, 0.7237], ["H", "2i", 0.2565, 0.3483, 0.2687], ["H", "2i", 0.3186, 0.8436, 0.2184], ["H", "2i", 0.3576, 0.3062, 0.1294], ["H", "2i", 0.392, 0.642, 0.45], ["H", "2i", 0.4109, 0.797, 0.0786], ["H", "2i", 0.449, 0.551, 0.376], ["N", "2i", 0.1097, 0.8727, 0.5847], ["N", "2i", 0.4307, 0.6294, 0.3978], ["S", "2i", 0.0589, 0.6356, 0.5854], ["S", "2i", 0.4134, 0.8663, 0.3908], ["F", "2i", 0.189, 0.1161, 0.0347], ["F", "2i", 0.2941, 0.3886, 0.9845]]}}, "values": {"formation_energy_eV_per_atom": -0.168, "energy_above_hull_meV_per_atom": 233, "cohesive_energy_eV_per_atom": 4.96, "band_gap_eV": 2.19, "gap_is_direct": false, "least_direct_gap_eV": 2.38, "density_g_per_cm3": 1.59, "volume_Å3_per_atom": 10.15, "magnetic_order": "none", "covalent_groups_of_non_metals_per_formula_unit": {"C7H6FNS": 1}, "dimensions_of_bonding": 0, "is_polar": false, "nearest_neighbours_Å": {"H–N": 1.01, "C–H": 1.08, "C–N": 1.32, "C–F": 1.35, "C–C": 1.38, "C–S": 1.68}, "neighbours": {"C1 and C13": "3 C at 1.40 to 1.48 Å", "C2, C4, C6, C7, C8, C9, C11 and C14": "1 H at 1.08 to 1.09 Å and 2 C at 1.38 to 1.40 Å (C–C–C 118 to 121°)", "C3 and C12": "1 N at 1.32 Å, 1 C at 1.48 Å (N–C–C 117°) and 1 S at 1.68 to 1.69 Å", "C5 and C10": "1 F at 1.35 Å and 2 C at 1.38 Å", "H1": "1 N at 1.01 Å, facing 1 S at 2.57 Å (N–H···S 130°)", "H2, H3, H5, H6, H7, H8, H9 and H11": "1 C at 1.08 to 1.09 Å", "H4 and H10": "1 N at 1.02 Å, facing 1 S at 2.37 to 2.44 Å (N–H···S 161 to 168°)", "H12": "1 N at 1.01 Å, facing 1 S at 2.76 Å (N–H···S 128°)", "N1 and N2": "2 H at 1.01 to 1.02 Å (116 to 117° apart) and 1 C at 1.32 Å", "S1 and S2": "1 C at 1.68 to 1.69 Å", "F1 and F2": "1 C at 1.35 Å"}, "lowest_mixture_of_other_formulas": [{"formula": "C", "share_of_atoms": 0.406}, {"formula": "NH4F", "space_group": "P-43m", "share_of_atoms": 0.375, "formation_energy_eV_per_atom": -0.962, "structure_is_from": "our own calculations"}, {"formula": "CH4", "space_group": "I-43m", "share_of_atoms": 0.156, "formation_energy_eV_per_atom": -0.258, "structure_is_from": "the Materials Project"}, {"formula": "S", "share_of_atoms": 0.062}], "energy_above_that_mixture_meV_per_atom": 233}, "measured": ["Measured at 296 K: a = 4.019 Å, b = 10.950 Å, c = 16.068 Å, α = 94.80°, β = 94.63° and γ = 90.06° (Eccles et al., Crystal Growth & Design, 2014; COD 4510575). The relaxed volume is 7.5% smaller. In the measured cell, the relaxed fractional coordinates put every atom but H within 0.10 Å of its measured place, and every H within 0.28 Å. A measured place of H is often rough, above all where it was found with X-rays, which hardly see H and put it too near the atom that it is bonded to."], "notes_on_the_results": {"notes": ["DFT reaches this structure both by itself and after a learned potential has taken the relaxation's first steps. No distortion of lower symmetry was looked for, except any that an order of spins or orbitals brings, so the crystal may be unstable against one.", "Its volume ends 8% smaller than in the measured structure from which it began. The calculation leaves out thermal and zero-point expansion.", "The strongest bonds, judged by their lengths, form separate C₇H₆NSF groups, and the shortest contact between those is H–F at 2.35 Å. Between atoms other than H it is F–F at 2.84 Å.", "The NH₄F in the mixture lies 11 meV per atom below a measured form, which is in space group P6_3mc (COD 2107259).", "No moments survive from a start with parallel spins.", "The band gap is indirect, from the zone-boundary point k = (0, 0, 0.5) to a point near k = (0.46, 0.21, −0.27). The least direct gap lies at the zone-boundary point k = (0.5, 0.5, −0.5). Here k is in the reciprocal axes of the conventional cell."]}, "run_times": {"relaxation_and_ground_state": ["The learned potential PET-MAD, first guess at the structure, which DFT may not use (64 atoms): 32 s on 4 vCPUs (Intel Xeon).", "r²SCAN+rVV10 single point, 2 runs (64 atoms, 16 k-points, spin-polarised): 15 to 17 s each on 16 vCPUs (AMD EPYC).", "r²SCAN+rVV10 relaxation, 5 runs (64 atoms): from 11 s (20 k-points, 2 steps) to 51 s (16 k-points, 15 steps) on 16 vCPUs, summing to 2.1 min.", "r²SCAN+rVV10 single point with band energies, 2 runs (64 atoms, 20 k-points): 23 s (bands at 44 k-points) and 28 s (bands at 71 k-points) on 16 vCPUs (AMD EPYC).", "Together these used 58 vCPU-minutes."]}}